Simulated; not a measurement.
{"formula": "Sc2Al2Ge2C", "space_group": "I4/mmm", "property": "electric field gradients and quadrupole couplings", "method": {"name": "r²SCAN", "program": "dft", "known_error": "In our tests on 74 crystals, 83 quadrupole couplings of various elements lay typically 10% from the measured ones, and within 25% four times in five, though small ones can be far off."}, "notes": ["The gradients are for atoms at rest. Vzz is the tensor's principal value of largest size. A coupling is the size of eQVzz/h, for the isotope's tabulated quadrupole moment Q (Stone, IAEA, INDC(NDS)-0833, 2021)."], "caution": "Some of these results are doubtful; see the notes after them.", "structure": {"cell": {"a": 4.005, "c": 14.063}, "sites": [["Sc", "4e", 0, 0, 0.1596], ["Al", "4c", 0, 0.5, 0], ["Ge", "4e", 0, 0, 0.3609], ["C", "2a", 0, 0, 0]], "relaxed_in": "r²SCAN", "starting_structure": "a calculated one from the Alexandria database"}, "values": {"sites": {"Sc": {"Vzz_1e21_V_per_m2": -3.74, "asymmetry": 0.0, "isotope": "45Sc", "quadrupole_coupling_size_MHz": 19.9, "highest_NQR_line_MHz": 4.27}, "Al": {"Vzz_1e21_V_per_m2": -4.41, "asymmetry": 0.54, "Vzz_axis": "at right angles to c (towards a neighbouring C)", "isotope": "27Al", "quadrupole_coupling_size_MHz": 15.6, "highest_NQR_line_MHz": 4.47}, "Ge": {"Vzz_1e21_V_per_m2": 1.56, "asymmetry": 0.0, "isotope": "73Ge", "quadrupole_coupling_size_MHz": 7.38, "highest_NQR_line_MHz": 1.23}, "C": {"Vzz_1e21_V_per_m2": -1.47, "asymmetry": 0.0}}}, "ground_state": {"method": "r²SCAN", "program": "dft", "energy_above_hull_meV_per_atom": 36, "magnetic_order": "none"}, "notes_on_the_results": {"notes": ["By Löwdin's projections, Al's p orbital along the axis of Vzz holds 0.58 electrons, and the two across it 0.62 each on average. These counts move charge from anions to cations, so they compare only between sites with like neighbours, and to about 0.03 electron. In our tests an imbalance of under 0.2 electron followed the gradient poorly.", "At Sc, Ge and C, a coarser mesh of k-points may change the gradient by up to a quarter, or by 0.04 × 10²¹ V/m² where it is small."]}, "run_times": {"this_property": ["r²SCAN single point with electric field gradients (7 atoms, 3,456 k-points): 9 s on 16 vCPUs (AMD EPYC).", "r²SCAN single point with electric field gradients (7 atoms, 1,728 k-points): 17 s on 4 vCPUs (AMD EPYC).", "r²SCAN single point (7 atoms, 800 k-points): 15 s on 4 vCPUs (AMD EPYC).", "Together these used 4.5 vCPU-minutes."]}}